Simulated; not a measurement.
{"material": "A free film of monoclinic (P2₁/c) ZrO2 with (011) faces, 3 layers of cations thick, at its crystal's own lattice, bare", "series": ["A free film of monoclinic (P2₁/c) ZrO2 with (011) faces, at its crystal's own lattice, bare. What changes is the thickness.", "A free film of a compound in the phase monoclinic (P2₁/c) with (011) faces, 3 layers of cations thick, at its crystal's own lattice, bare. What changes is the compound.", "A free film of ZrO2 with faces that come from the fluorite cube's {110}, 3 layers of cations thick, at its crystal's own lattice, bare. What changes is the phase and its face."], "method": "Plane-wave PAW DFT in VASP 6.6.1, with static nuclei and a 600 eV cutoff, on a neutral periodic film of Zr6O12 with 14 Å of vacuum and a dipole correction. It was cut from the crystal's r²SCAN+rVV10 structure (indexed on a cell of 5.130, 5.234 and 5.291 Å at 90.0°, 99.1° and 90.0°), with a face of 5.130 × 7.442 Å at 83.5°. Energies are on a 3×1 k-mesh that is shifted off Γ. Levels are on a 2×2 one with Γ, which can miss a band's edge, and so are HSE06's energies, as differences from r²SCAN+rVV10's. One-shot HSE06 is HSE06's energy and levels on r²SCAN+rVV10's orbitals, without self-consistency. There is no vibrational energy, substrate or electrode. The learned potential PET-MAD, with an electrostatic term of ours, relaxed 474 arrangements of a face on 1 cut between the layers of cations, with the inside held, and then 10 whole films. It also relaxed 2 starts made from the forms that like films take at another thickness or strain, in a smaller cell or in a like compound. With steps from PET-MAD, r²SCAN+rVV10 relaxed 1 structure. No larger cell was searched, and no other phase unless this film or a like one fell into it. Every atom was free, with no symmetry. The other functionals' values are single points on that structure and on its crystal's. By our own marks, a film keeps its phase if at most a twentieth of its middle layers' bonds break, as few are new, and as vectors they lie within 0.42 Å of the crystal's on average. A bond that moves by over 1.2 Å counts as broken.", "known_errors": ["r²SCAN+rVV10's bare surface energies, as means over Wulff shapes, against 17 measured on oxides, nearly all by calorimetry on powders: 28% off on average (our mark is 25%), and 7 are too large in size; the changes between them are 79% off (mark 50%), and 37 of 49 go the right way. This missed our marks. The measurements disagree too: monoclinic ZrO2 has 3.45 J/m² by its heat of solution (Radha et al., 2009), and 1.93 by that of adsorbing water (Drazin and Castro, 2015).", "r²SCAN+rVV10's shifts of the outer atoms, against 18 from diffraction on TiO2, Al2O3, MgO and ZnO: 64% off on average (our mark is 40%), and 12 are too large in size; 16 of 18 have the right sign. This missed our marks.", "The crystals' ionisation energies in HSE06, one-shot or self-consistent, against 9 from photoemission on oxides and GaN: 7% off on average (our mark is 10%), and 3 are too large in size; the changes between them are 71% off (mark 50%), and 24 of 27 go the right way. This missed our marks.", "A search with twice the effort, from another seed, found a lower form, by over 0.02 J/m², in 0 of 40 bare films that keep their phase. The largest gain was 0.00 J/m², or 0% of their mean surface energy.", "The records give the forms so found, but a film with no such start may have missed as much.", "In PBEsol, Quantum ESPRESSO's energies for each area differ from VASP's by 1.1% on average, in 82 of our bare films.", "On average over the 319 of our bare ZrO2 films that had both, one-shot HSE06 differs from self-consistent HSE06 by 0.2% in the energy for each area, +0.05 eV (+0.6%) in the ionisation energy and +0.12 eV (+2.4%) in the gap."], "thickness_at_the_crystal's_density_nm": 0.55, "r²SCAN+rVV10_phase": "Of the 17 bonds that its middle has as cut, it has broken 0, and it has made 0 new. As vectors they lie 0.31 Å from the crystal's. The coordination there is 5.8. So it keeps its phase.", "energies": {"about": "The film's energy over that of its crystal, for the area of its two faces, so it's their mean.", "surface_energy_J_per_m2": {"r²SCAN+rVV10": 1.888, "r²SCAN": 1.672, "PBEsol": 1.582, "LDA": 1.834, "one-shot HSE06": 1.563, "HSE06": 1.562, "spread_as_percent_of_the_main_value": 17}, "the_compound's_usual_phase": "monoclinic (P2₁/c)", "the_film's_energy_over_that_phase's_crystal_meV_per_cation": {"r²SCAN+rVV10": 1490.1, "r²SCAN": 1319.7, "PBEsol": 1248.7, "LDA": 1447.5, "one-shot HSE06": 1233.5, "HSE06": 1232.9}}, "r²SCAN+rVV10_stress": {"about": "The film's stress beyond its crystal's, as the mean of its two faces. It's positive where a face would shrink, and x is along the cell's first axis.", "surface_stress_N_per_m": {"xx": -0.36, "yy": 3.96, "xy": 0.32}}, "levels_eV": {"the_top's_vacuum_over_the_bottom's": {"r²SCAN+rVV10": 0.65, "r²SCAN": 0.65, "PBEsol": 0.6, "LDA": 0.6, "HSE06": 0.7}, "about_the_edges": "Against the vacuum beside each face. The film's own edges are its last filled and first empty levels, wherever in the film they lie. The crystal's edges are those of the bulk, placed by the mean potential at the middle layers' cations, so they leave out surface states and confinement.", "the_film's_own_edges": {"r²SCAN+rVV10": {"top": {"ionisation_energy": 7.1, "electron_affinity": 3.25}, "bottom": {"ionisation_energy": 6.46, "electron_affinity": 2.6}, "gap": 3.86}, "one-shot HSE06": {"top": {"ionisation_energy": 7.87, "electron_affinity": 2.87}, "bottom": {"ionisation_energy": 7.22, "electron_affinity": 2.23}, "gap": 5.0}, "HSE06": {"top": {"ionisation_energy": 7.85, "electron_affinity": 2.98}, "bottom": {"ionisation_energy": 7.16, "electron_affinity": 2.28}, "gap": 4.87}}, "the_crystal's_edges": {"r²SCAN+rVV10": {"top": {"ionisation_energy": 7.08, "electron_affinity": 2.93}, "bottom": {"ionisation_energy": 6.43, "electron_affinity": 2.29}, "gap": 4.15}, "one-shot HSE06": {"top": {"ionisation_energy": 7.81, "electron_affinity": 2.5}, "bottom": {"ionisation_energy": 7.17, "electron_affinity": 1.86}, "gap": 5.31}, "HSE06": {"top": {"ionisation_energy": 7.8, "electron_affinity": 2.58}, "bottom": {"ionisation_energy": 7.1, "electron_affinity": 1.88}, "gap": 5.22}}}, "r²SCAN+rVV10_structure": {"about": "Coordinations are Hoppe's effective ones, with their weighted bond lengths. An anion's charge is Bader's, with its hydrogens'. A face's anions are those down to 1.2 Å under its outer layer of cations.", "space_group_within_0.05_A": "P1", "its_cut_leaves_two_like_faces": false, "the_crystal": {"coordination": 6.7, "bond_A": 2.143, "bader_charge_e": 2.67, "anions": ["4 O on 3 cations at 2.10 Å, -1.31 e", "4 O on 4 cations at 2.21 Å, -1.36 e"]}, "layers_of_cations_from_the_top": {"coordination": [5.1, 5.8, 4.6], "bond_A": [2.074, 2.109, 2.059], "bader_charge_e": [2.6, 2.64, 2.57]}, "spacings_between_them_A": [1.437, 2.051], "their_changes_from_the_crystal's_percent": [-7.4, -4.4], "each_face's_anions_and_any_foreign_ones_inside": {"top": ["2 O on 2 cations at 1.99 Å, -1.24 e", "3 O on 3 cations at 2.13 Å, -1.33 e"], "bottom": ["2 O on 2 cations at 2.00 Å, -1.25 e", "2 O on 3 cations at 2.17 Å, -1.33 e"]}, "cell_A": [[5.13, 0.0, 0.0], [0.84, 7.395, 0.0], [0.0, 0.0, 19.6]], "fractional_positions": {"O": "0.9769 0.6391 0.6420; 0.5118 0.9864 0.6202; 0.9937 0.1527 0.5998; 0.4798 0.3739 0.5717; 0.6804 0.6653 0.5392; 0.1761 0.8486 0.5170; 0.0648 0.4071 0.5070; 0.6894 0.0033 0.4929; 0.1972 0.1309 0.4414; 0.5851 0.4522 0.4254; 0.0768 0.6482 0.4061; 0.8439 0.1416 0.3580", "Zr": "0.8475 0.4337 0.5936; 0.8506 0.8749 0.5907; 0.3375 0.1296 0.5428; 0.3543 0.5884 0.4949; 0.9581 0.9366 0.4230; 0.9473 0.3646 0.4054"}}, "run_times": ["a crystal's r²SCAN+rVV10 relaxation in VASP, with steps from PET-MAD, 10 runs (12 to 24 atoms): 274 to 1,537 s each on 16 vCPUs (AMD EPYC, Intel Xeon).", "a search of the faces with the learned potential PET-MAD, 2 runs (18 atoms): 150 to 185 s each on 16 vCPUs (AMD EPYC).", "a film's r²SCAN+rVV10 relaxation in VASP, with steps from PET-MAD (18 atoms): 349 s on 8 vCPUs (AMD EPYC).", "relaxations with the learned potential PET-MAD (18 atoms): 35 s on 8 vCPUs (AMD EPYC).", "a film's single points in VASP, in r²SCAN+rVV10, r²SCAN, PBEsol and the LDA, with Bader's charges by critic2 (18 atoms): 386 s on 8 vCPUs (AMD EPYC).", "a film's one-shot HSE06 single point in VASP, after one in r²SCAN+rVV10 (18 atoms): 388 s on 16 vCPUs (Intel Xeon).", "a film's HSE06 single point in VASP, after one in r²SCAN+rVV10 (18 atoms): 824 s on 16 vCPUs (AMD EPYC).", "a crystal's single points in VASP, in r²SCAN+rVV10, r²SCAN, PBEsol and the LDA, with Bader's charges by critic2 (12 atoms): 224 s on 8 vCPUs (AMD EPYC).", "a crystal's one-shot HSE06 single point in VASP, after one in r²SCAN+rVV10, 2 runs (12 atoms): 176 to 197 s each on 8 vCPUs (AMD EPYC).", "a crystal's HSE06 single point in VASP, after one in r²SCAN+rVV10, 2 runs (12 atoms): 1,148 to 1,175 s each on 32 vCPUs (AMD EPYC).", "a crystal's single points in VASP, in r²SCAN+rVV10, r²SCAN, PBEsol and the LDA, with Bader's charges by critic2 (12 atoms): 179 s on 16 vCPUs (AMD EPYC).", "a crystal's r²SCAN+rVV10 relaxation in VASP, with steps from PET-MAD, 2 runs (12 atoms): 330 to 446 s each on 8 vCPUs (Intel Xeon)."]}